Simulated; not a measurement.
{"formula": "GaSiTe", "space_group": "R-3m", "property": "band gap under pressure", "method": {"name": "r²SCAN+rVV10, from cells of slightly less and more volume with the shape and atoms relaxed, at 0 K", "program": "dft", "known_error": "In our tests of r²SCAN on nine mostly stiff crystals without moments, the gap's dE/d ln V was on average 1.0 eV from the measured one and its dE/dP 7 meV per GPa, though a soft crystal's error per GPa can be many times that."}, "notes": ["Its molecules, chains or layers are only weakly bound to one another, so the modulus, and any slope per GPa, is rough.", "The slopes leave out spin–orbit coupling, which can change them.", "The remaining notes are on the crystal's structure and ground state.", "Without spin–orbit coupling, a narrow gap in r²SCAN+rVV10 of a compound of Sb, Te, Hg or Tl can be too wide as well as too narrow."], "caution": "Some of these results are doubtful; see the notes after them.", "values": {"gap_slope_with_pressure_meV_per_GPa": -156, "gap_slope_with_log_volume_eV": 4.82, "least_direct_gap_slope_with_log_volume_eV": null, "hydrostatic_bulk_modulus_GPa": 30.8}, "structure": {"cell": {"a": 3.982, "c": 34.869}, "sites": [["Ga", "6c", 0, 0, 0.2455], ["Si", "6c", 0, 0, 0.177], ["Te", "6c", 0, 0, 0.3841]], "relaxed_in": "r²SCAN+rVV10", "starting_structure": "a calculated one, made by putting other elements into a structure from the Materials Project or the Crystallography Open Database and relaxing it with the learned potential PET-OMat"}, "ground_state": {"method": "r²SCAN+rVV10", "program": "dft", "energy_above_hull_meV_per_atom": 25, "band_gap_eV": 0.78, "band_gap_with_spin_orbit_eV": 0.71, "magnetic_order": "none"}, "notes_on_the_results": {"notes": ["With 2% less and more volume (steps of 0.02 in ln V), and the shape and atoms relaxed, the pressure changes by +0.69 and −0.54 GPa, which is a bulk modulus of 30.8 GPa. Each 1% of volume changes a by 0.17% and c by 0.65%.", "The r²SCAN+rVV10 gap changes by −98 meV when squeezed and by +95 meV when stretched, so dE/d ln V is 4.82 eV and dE/dP is −156.2 meV per GPa.", "The least direct gap changes by −27 meV when squeezed and by +18 meV when stretched. Those make no single slope. The squeezed side alone gives a dE/d ln V of 1.37 eV and the stretched side 0.91, and neither counts as a result."]}, "run_times": {"this_property": ["r²SCAN+rVV10 relaxation in a fixed cell, 7 runs (6 atoms, 338 k-points): from 5 s (1 step) to 13 s (5 steps) on 16 vCPUs (AMD EPYC), summing to 52 s.", "r²SCAN+rVV10 single point with band energies, 3 runs (6 atoms, 169 k-points, bands at 22 k-points): 7 to 8 s each on 4 vCPUs (AMD EPYC), summing to 22 s.", "Together these used 15 vCPU-minutes."]}}